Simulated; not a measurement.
{"title": "AsCl₃(g) → AsCl₂* + Cl*, at an adatom and the nearest rest atom (bare Si and bare Si) on Si(111)-2×2 with adatoms", "sort": "dissociative adsorption", "process": "epitaxy on Si from the vapour, or its doping, pretreatment or contamination", "equation": "AsCl₃(g) → AsCl₂* + Cl*", "surface": "Si(111)-2×2 with adatoms: one adatom over a second-layer atom (the T4 site) and one rest atom in each 2×2 unit, as a model of the clean face's larger reconstruction. It is clean. The site is an adatom and the nearest rest atom (Si and Si), which are bare. In the equation, * marks a group on the surface.", "molecules": ["arsenic trichloride"], "series": [{"series": "dissociative adsorption, as the reaction changes (crystal: Si; face: (111)-2×2 with adatoms; cover of the other sites: none; at an adatom and the nearest rest atom (bare Si and bare Si))", "what_changes": "the reaction", "here": "AsCl₃(g) → AsCl₂* + Cl*"}, {"series": "dissociative adsorption, as the crystal changes (reaction: AsCl₃(g) → AsCl₂* + Cl*; face: (111)-2×2 with adatoms; cover of the other sites: none; site: an adatom and the nearest rest atom)", "what_changes": "the crystal", "here": "Si, at an adatom and the nearest rest atom (bare Si and bare Si)"}], "method": {"slab": "The slab has 8 atomic layers, and was built at the bulk's r²SCAN+rVV10 lattice constants. Its lowest two layers are held, as is the underside's ending of H. The top's reconstruction and cover were chosen, and weren't tested against others. For this record DFT relaxed all but the 36 held atoms of the slab's 111 (Si₉₉H₁₂), in a periodic cell of 13.31 by 13.31 Å at 60° (1.54 nm²) that is 30 Å high.", "dft": "Plane-wave PAW DFT in our DFT code, with a cutoff of 510 eV (around which the plane waves fade out), a 2×2 mesh of k-points shifted from Γ by 0.5 and 0.5 of a step, Gaussian smearing of 0.02 eV and a dipole correction. Each gas is one molecule in a box, at the same cutoff. Structures were converged on r²SCAN+rVV10's own forces, to 0.03 eV/Å unless a doubt says otherwise, by our optimiser, in which a learned potential only chooses the next point. Each energy is then a single point with a search for lower electronic states, magnetic ones included. The values in HSE06-D3(BJ), rev-vdW-DF2 and RPBE are such single points on r²SCAN+rVV10's structures, and not those methods' own minima or saddles. RPBE has no dispersion term, so can put a state that dispersion binds, as it does a large adsorbed molecule, far too high.", "search": "Paths were searched with the potential PET-MAD (PET-MAD-S 1.6, learned from r²SCAN without spin), with D3(BJ) added. From 4 choices of reacting atoms it relaxed 361 poses with the bonds half made, tried to climb from 58 of them to saddles, and drove the bonds from 30 other starts, and found 21 paths, repeats included. The choices were of these sorts: AsCl₂ goes to the Si adatom and Cl to the Si rest atom; AsCl₂ goes to the Si rest atom and Cl to the Si adatom. One of the lowest paths was then tried in DFT. A lower path, or another reaction altogether, may exist. Any barrier between the gas and the path's start wasn't searched for in DFT.", "zero_point_terms": "They are harmonic, from the vibrations of 15 atoms at and around the reacting bonds, with all the others held. Each is for r²SCAN+rVV10's own states, and needn't suit a method whose value is between others.", "warnings": "The optimiser's points go through the program's interface for dynamics, which can warn of a trajectory's energy whenever the search jumps to an unrelated structure. A real change of electronic state at a given structure shows against its single point, and is then listed as a doubt."}, "known_errors": ["This sort of step missed our check against measurements. Against 3 measured activation energies of hydrides' and HCl's sticking on Si(001) and Ge(001), with zero-point terms added and the lowest of our mechanisms for each, r²SCAN+rVV10 was off by 0.33 eV on average (98% of their mean size), and too low in each. On the same structures the error was 0.26 eV (77%) in HSE06-D3(BJ), 0.21 eV (62%) in rev-vdW-DF2, 0.19 eV (57%) in RPBE. An apparent activation energy of sticking is only a rough measure of the saddle's energy from the gas.", "In 94 random steps of this kind, a second search with two to four times the tries found a path more than 0.1 eV lower, or one with no barrier, in 6, where barriers averaged 1.0 eV. Six slower ones hadn't ended, and neither search can find a mechanism that wasn't among its routes.", "On our structures, mostly of non-metals, VASP's single points repeated 133 of r²SCAN+rVV10's barriers to 0.008 eV on average (1% of their mean size), and 159 reaction energies to 0.012 eV (1%). A finer k-mesh moved such values by under 0.01 eV on average (under 1%), and by 0.17 eV at most.", "Energies are electronic ones, extrapolated to no smearing, with no zero-point, thermal or entropy terms and no spin–orbit coupling. They hold for this slab and coverage, and the slab's size wasn't varied for this case."], "reacting_bonds": {"site_and_mechanism": "AsCl₂ goes to the Si rest atom and Cl to the Si adatom", "bonds_to_form": ["As112–Si3", "Cl113–Si110"], "bonds_to_break": ["As112–Cl113"], "bonds_free_to_break_or_stay": ["Si110–Si4"]}, "outcome": "No barrier was found along this path. DFT followed it downhill to the reacted state. It starts 0.29 eV below the reactants apart, with the gas's nearest atom 4.0 Å from one of the surface's. The gas can also stay whole, as the adsorbed complex, and the barrier from that is unknown.", "values": [{"quantity": "barrier from the path's start to its end", "definition": "No saddle was found, in r²SCAN+rVV10. The other methods didn't test that.", "eV": {"r²SCAN+rVV10": 0.0}}, {"quantity": "adsorption energy", "definition": "The energy of the adsorbed complex less that of the reactants apart. It's negative where the gas binds, before it reacts. Only places near the reacting sites were searched.", "eV": {"r²SCAN+rVV10": -0.67, "HSE06-D3(BJ)": -0.81, "rev-vdW-DF2": -0.68, "RPBE": 0.0}, "agreement": "The slab's 3 methods with dispersion agree on the sign, and span 0.14 eV, or 21% of r²SCAN+rVV10's value.", "zero_point_term_to_add_eV": {"r²SCAN+rVV10": 0.01}}, {"quantity": "reaction energy", "definition": "The energy of the path's end less that of the reactants apart. It's negative where the step releases energy. The product is the minimum in which this path ends, and may not be the lowest.", "eV": {"r²SCAN+rVV10": -2.92, "HSE06-D3(BJ)": -3.26, "rev-vdW-DF2": -2.67, "RPBE": -1.9}, "agreement": "The slab's 3 methods with dispersion agree on the sign, and span 0.59 eV, or 20% of r²SCAN+rVV10's value. RPBE, without dispersion, has the same sign as r²SCAN+rVV10.", "zero_point_term_to_add_eV": {"r²SCAN+rVV10": 0.05}}], "notes": ["HSE06-D3(BJ)'s values are less sure, since the program warned of the adsorbed complex (dispersion reference change)."], "states": {"about": "All of these are r²SCAN+rVV10's, unless a key names another method. An atom's number is its place in the cell, and a bonded neighbour is any atom within about 1.3 times the sum of the covalent radii, which at a saddle can be a mere contact. Energies count from the surface before the step, with any arriving gas far away. Bader's charges are left out where their basins were doubtful, and on a slab with covalent bonds between like atoms, where their signs can mislead. Löwdin's are on another scale, and are too positive by the electrons that their orbitals miss, as their mean shows. A slab's gap and edges are those of the whole thin slab at its k-points, surface states and underside included, so they aren't the material's own. Those points omit Γ, so they can overstate even the slab's gap, and serve only to compare states. Where a molecule has no bound empty level, its LUMO is a state of its box. The dipole is the whole cell's, and is positive where its positive end is on top.", "in_order": [{"state": "the surface before the step", "is": "a minimum", "lengths_Å": {"Si110–Si4": 2.47}, "bonded_neighbours_Å": {"Si3": "Si15 2.35, Si17 2.35, Si14 2.35", "Si4": "Si16 2.39, Si13 2.40, Si18 2.40, Si110 2.47", "Si110": "Si16 2.40, Si2 2.46, Si4 2.47, Si6 2.47"}, "loewdin_charges_e": {"Si3": -0.18, "Si4": 0.07, "Si110": 0.15, "mean of all atoms": 0.04}, "gap_eV": {"r²SCAN+rVV10": 0.8, "HSE06-D3(BJ)": 1.12}, "band_edges_from_the_vacuum_eV": {"r²SCAN+rVV10": {"highest_filled": -5.12, "lowest_empty": -4.32}, "HSE06-D3(BJ)": {"highest_filled": -5.25, "lowest_empty": -4.12}}, "dipole_e_Å": -0.23}, {"state": "the arriving gas", "is": "a molecule of AsCl₃", "lengths_Å": {"As112–Cl113": 2.18}, "bonded_neighbours_Å": {"As112": "Cl113 2.18, Cl114 2.18, Cl115 2.18", "Cl113": "As112 2.18"}, "loewdin_charges_e": {"As112": 0.83, "Cl113": -0.2, "mean of all atoms": 0.06}, "homo_lumo_gap_eV": {"r²SCAN+rVV10": 5.17, "HSE06-D3(BJ)": 5.93}}, {"state": "the adsorbed complex", "is": "a minimum off the path, the lowest that was found with the gas whole, which may lie at another site", "energy_eV": -0.67, "lengths_Å": {"As112–Cl113": 2.21, "As112–Si3": 2.87, "Cl113–Si3": 3.5}, "bonded_neighbours_Å": {"Si3": "Si14 2.33, Si17 2.33, Si15 2.33, As112 2.87", "As112": "Cl114 2.21, Cl113 2.21, Cl115 2.29, Si3 2.87", "Cl113": "As112 2.21"}, "loewdin_charges_e": {"Si3": -0.12, "As112": 0.74, "Cl113": -0.23, "mean of all atoms": 0.04}, "gap_eV": {"r²SCAN+rVV10": 0.65, "HSE06-D3(BJ)": 0.96}, "dipole_e_Å": -0.97}, {"state": "the path's start", "is": "no minimum, but the point from which DFT's free relaxation began, as the potential's search placed it", "energy_eV": -0.29, "lengths_Å": {"As112–Si3": 4.03, "Cl113–Si110": 3.96, "As112–Cl113": 2.19, "Si110–Si4": 2.47}}, {"state": "the path's end", "is": "a minimum", "energy_eV": -2.92, "lengths_Å": {"As112–Si3": 2.44, "Cl113–Si110": 2.07, "As112–Cl113": 4.3, "Si110–Si4": 2.46}, "bonded_neighbours_Å": {"Si3": "Si14 2.33, Si15 2.33, Si17 2.34, As112 2.44", "Si4": "Si16 2.37, Si18 2.42, Si13 2.42, Si110 2.46", "Si110": "Cl113 2.07, Si2 2.45, Si6 2.46, Si4 2.46, Si16 2.65", "As112": "Cl114 2.20, Cl115 2.21, Si3 2.44", "Cl113": "Si110 2.07"}, "loewdin_charges_e": {"Si3": 0.08, "Si4": 0.02, "Si110": 0.4, "As112": 0.52, "Cl113": -0.21, "mean of all atoms": 0.04}, "gap_eV": {"r²SCAN+rVV10": 0.72, "HSE06-D3(BJ)": 1.03}, "dipole_e_Å": -0.43}]}, "structures": {"about": "Positions in Å of the reacting groups and the atoms that hold them, with the vacuum along +z. The slab is periodic in its plane, so two bonded atoms may be printed a cell apart. The minima and saddles are r²SCAN+rVV10's.", "the path's start": "Si2 8.93 0.09 17.58; Si3 5.55 1.91 18.18; Si4 12.10 1.91 17.58; Si6 8.93 3.74 17.58; Si13 13.24 -0.13 17.06; Si14 6.59 0.12 17.06; Si15 3.47 1.92 17.07; Si16 9.99 1.92 16.46; Si17 6.59 3.71 17.07; Si18 13.24 3.97 17.07; Si110 9.99 1.91 18.87; As112 6.78 1.12 21.93; Cl113 8.81 0.42 22.34; Cl114 5.69 -0.73 22.30; Cl115 6.38 2.14 23.82", "the path's end": "Si2 9.01 0.16 17.65; Si3 5.55 1.92 17.72; Si4 12.00 1.92 17.65; Si6 9.00 3.68 17.64; Si13 13.20 -0.10 17.09; Si14 6.69 0.00 17.03; Si15 3.32 1.92 17.02; Si16 9.99 1.92 16.41; Si17 6.68 3.83 17.00; Si18 13.20 3.94 17.09; Si110 9.98 1.92 19.06; As112 5.75 2.17 20.14; Cl113 9.93 1.94 21.13; Cl114 6.41 0.12 20.63; Cl115 3.61 2.00 20.65"}, "run_times": ["relaxations with the learned potential PET-MAD and D3(BJ) (111 atoms): 31 s on 8 vCPUs (AMD EPYC).", "search for the step's paths with the learned potential PET-MAD and D3(BJ), 2 runs (115 atoms): 2,920 to 6,258 s each on 16 vCPUs (AMD EPYC).", "r²SCAN+rVV10 relaxation in our DFT code, with the learned potential PET-MAD choosing the steps, 9 runs (111 to 115 atoms): 46 to 342 s each on 16 vCPUs (AMD EPYC, Intel Xeon).", "r²SCAN+rVV10 single point in our DFT code, with a search for lower electronic states, 11 runs (111 to 115 atoms): 126 to 598 s each on 16 vCPUs (AMD EPYC, AMD EPYC 9755, Intel Xeon, Intel Xeon 6975P-C, Intel Xeon Platinum 8259CL).", "r²SCAN+rVV10 relaxation of a molecule in our DFT code, with the learned potential PET-MAD choosing the steps (4 atoms): 27 s on 8 vCPUs (AMD EPYC).", "r²SCAN+rVV10 single point of a molecule in our DFT code, with a search for lower electronic states (4 atoms): 27 s on 8 vCPUs (AMD EPYC).", "r²SCAN+rVV10 search for saddles and their ends in our DFT code, with the learned potential PET-MAD choosing the steps, 2 runs (115 atoms): 1,531 to 13,503 s each on 16 vCPUs (Intel Xeon).", "search for the lowest product with the learned potential PET-MAD and D3(BJ) (115 atoms): 240 s on 16 vCPUs (AMD EPYC).", "rev-vdW-DF2 single point of a molecule in our DFT code, with a search for lower electronic states (4 atoms): 19 s on 8 vCPUs (AMD EPYC).", "RPBE single point of a molecule in our DFT code, with a search for lower electronic states (4 atoms): 6 s on 8 vCPUs (AMD EPYC).", "HSE06-D3(BJ) single point of a molecule in our DFT code, with a search for lower electronic states (4 atoms): 12 s on 8 vCPUs (AMD EPYC).", "rev-vdW-DF2 single point in our DFT code, with a search for lower electronic states, 4 runs (111 to 115 atoms): 88 to 335 s each on 16 vCPUs (AMD EPYC, Intel Xeon).", "RPBE single point in our DFT code, with a search for lower electronic states, 4 runs (111 to 115 atoms): 73 to 288 s each on 16 vCPUs (AMD EPYC, Intel Xeon).", "HSE06-D3(BJ) single point in our DFT code, with a search for lower electronic states, 3 runs (111 to 115 atoms): 19 to 21 s each on one H100.", "r²SCAN+rVV10 force constants by finite differences in our DFT code, 6 runs (111 to 115 atoms): 560 to 4,472 s each on 16 vCPUs (AMD EPYC, AMD EPYC 9755, Intel Xeon, Intel Xeon 6975P-C).", "r²SCAN+rVV10 force constants by finite differences in our DFT code (4 atoms): 64 s on 8 vCPUs (AMD EPYC).", "HSE06-D3(BJ) single point in our DFT code, with a search for lower electronic states (111 atoms): 20 s on one H200.", "rev-vdW-DF2 single points on 2 structures in our DFT code, with a search for lower electronic states (115 atoms): 334 s on 16 vCPUs (Intel Xeon).", "RPBE single points on 2 structures in our DFT code, with a search for lower electronic states (115 atoms): 244 s on 16 vCPUs (AMD EPYC).", "HSE06-D3(BJ) single points on 2 structures in our DFT code, with a search for lower electronic states (115 atoms): 52 s on one H100."]}